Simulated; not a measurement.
{"formula": "Ra2Yb(BO3)2", "space_group": "C2/m", "property": "plasma frequency and Fermi velocity", "method": {"name": "r²SCAN", "program": "The DFT code and BoltzTraP2 26.3.1", "known_error": "In our tests on 28 metals, its plasma frequencies missed the measured ones by 13% in the median and were mostly too high, most of all in the magnets Fe and FeSn, at 1.7 and 2.6 times the measured."}, "notes": ["BoltzTraP2 interpolated the bands from 951 irreducible k-points. The sums over the Fermi surface are at 300 K, without spin–orbit coupling. The plasma frequency is Drude's, unscreened. All electrons are taken to have one mean free path λ, which isn't calculated. Correlations that make electrons heavier are left out.", "The remaining notes are on the crystal's structure and ground state.", "Nearly all the compounds of Ra from which the hull is built are copies of like elements' compounds, so a missing competing phase is likelier than usual.", "r²SCAN binds trivalent Yb too weakly, by about 0.6 eV for each Yb atom beyond its usual error, and divalent YbCl₂ by 0.4, in our tests against measurement."], "caution": "Some of these results are doubtful; see the notes after them.", "values": {"plasma_frequency_eV": 0.58, "rms_fermi_velocity_1e5_m_per_s": 1.63, "resistivity_times_mean_free_path_1e-16_ohm_m2": 523, "lowest_plasma_frequency_eV": 0.52, "highest_plasma_frequency_eV": 0.69, "resistivity_times_mean_free_path_along_best_axis_1e-16_ohm_m2": 430, "resistivity_times_mean_free_path_along_worst_axis_1e-16_ohm_m2": 597}, "structure": {"cell": {"a": 9.862, "b": 5.543, "c": 6.782, "beta": 119.33}, "sites": [["Ra", "4i", 0.2142, 0, 0.6828], ["Yb", "2a", 0, 0, 0], ["B", "4i", 0.4301, 0, 0.2386], ["O", "4i", 0.2748, 0, 0.1828], ["O", "8j", 0.0077, 0.2835, 0.2615]], "relaxed_in": "r²SCAN", "starting_structure": "a guess, made by putting other elements into another crystal's structure, with its cell estimated from like compounds, by learned potentials and a fit to DFT's volumes"}, "ground_state": {"method": "r²SCAN", "program": "dft", "energy_above_hull_meV_per_atom": 0, "magnetic_order": "none"}, "notes_on_the_results": {"notes": ["The plasma frequency is 0.69 eV at 9° from the normal to the ab plane, 0.53 along b and 0.52 at 9° from a, with a root mean square of 0.58. On their own k-mesh, these sums have 0.072 states per eV and atom at the Fermi level.", "The resistivity times λ is 430 × 10⁻¹⁶ Ω m² at 10° from the normal to the ab plane, 575 along b and 597 at 10° from a, with a harmonic mean of 523.", "r²SCAN puts ytterbium's filled 4f states too high, so the real crystal may be a semiconductor, with no Fermi surface.", "In this method it has few carriers, whose number rests on a slight overlap of the bands, so these figures are only rough.", "The remaining notes are on the crystal's structure and ground state.", "r²SCAN puts ytterbium's filled 4f states too high, which often closes a gap. In that functional the crystal's electrons nearly fill whole bands, so the real one may well be a semiconductor.", "Spin–orbit coupling takes the ground state's density of states at the Fermi level from 0.10 to 0.00 per eV per atom."]}, "run_times": {"this_property": ["r²SCAN single point with band energies, 5 runs (11 atoms, 288 k-points): from 14 s (bands at 137 k-points) to 57 s (bands at 951 k-points) on 16 vCPUs, summing to 2.9 min.", "BoltzTraP2, band interpolation and Boltzmann transport, 3 runs (11 atoms, 8 bands): from 5 s (371 irreducible k-points) to 7 s (951 irreducible k-points) on 4 vCPUs (AMD EPYC), summing to 18 s.", "Together these used 48 vCPU-minutes."]}}